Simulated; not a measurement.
{"formula": "RePCl9", "space_group": "P-1", "property": "refractive index and optical absorption", "method": {"name": "r²SCAN+rVV10 by independent particles, moved to HSE06's gap, without excitons, local fields, phonons or spin–orbit coupling", "program": "dft", "known_error": "We have no test on magnets, and in our tests on 54 other crystals with direct gaps over 1.2 eV, it missed the refractive index measured below the gap by 3% on average."}, "notes": ["In a magnet one shift for all transitions is crude, and those within an ion's own shell, which colour many such crystals, are missing. If p, d or f levels of Re form a band edge, spin–orbit coupling mixes them, which can brighten a weak or forbidden transition, though not one that parity forbids, and can shrink the spread between polarisations.", "Spin–orbit coupling, which is left out, may change the gap and this spectrum.", "The onsets share the error of HSE06's gap. In our one test on a magnet of a 4d or 5d metal HSE06's gap was about 2 eV wider than the measured one, and in 44 magnetic insulators of 3d metals it missed by 0.7 eV on average.", "The remaining notes are on the crystal's structure and ground state.", "Without a U, the gap in r²SCAN+rVV10 of a compound with moments on an open d shell can be several times too narrow.", "With spin–orbit coupling a gap in r²SCAN+rVV10 is usually too narrow, so it needn't be nearer the real one than the gap without.", "The magnetic orders were compared without spin–orbit coupling, which is strong on Re, and can change which is lowest.", "r²SCAN+rVV10 can choose the wrong magnetic order, or give one to a crystal that really has none."], "caution": "The crystal's structure or ground state is in some doubt; see the notes after the results.", "structure": {"cell": {"a": 6.78, "b": 8.893, "c": 9.302, "alpha": 100.25, "beta": 95.46, "gamma": 96.22}, "sites": [["Re", "2i", 0.1135, 0.1285, 0.1731], ["P", "2i", 0.4517, 0.3149, 0.7212], ["Cl", "2i", 0.0168, 0.7438, 0.6251], ["Cl", "2i", 0.084, 0.3393, 0.0579], ["Cl", "2i", 0.1287, 0.9126, 0.2844], ["Cl", "2i", 0.2199, 0.9853, 0.9489], ["Cl", "2i", 0.2381, 0.4463, 0.7303], ["Cl", "2i", 0.337, 0.5947, 0.3779], ["Cl", "2i", 0.3458, 0.1111, 0.6115], ["Cl", "2i", 0.4431, 0.2153, 0.2601], ["Cl", "2i", 0.4406, 0.6946, 0.0798]], "relaxed_in": "r²SCAN+rVV10", "starting_structure": "a measured one from the Crystallography Open Database"}, "values": {"refractive_index_at_long_wavelengths": 1.93, "electronic_permittivity": 3.73, "refractive_index_at_589_nm": 1.99, "refractive_index_at_589_nm_by_polarisation": {"at 23° from a": 1.97, "at 28° from c": 1.99, "at 24° from b": 2.03}, "birefringence_at_long_wavelengths": 0.047, "birefringence_at_589_nm": 0.06, "abbe_number": 16, "onset_of_direct_absorption_at_1_per_μm_eV": 2.92, "onset_above_band_gap_eV": 0.15, "onset_of_direct_absorption_at_10_per_μm_eV": 4.36, "direct_absorption_at_589_nm_per_μm": 0, "efficiency_of_an_ideal_solar_cell_0.5_μm_thick_by_direct_absorption_percent": 5.1}, "ground_state": {"method": "r²SCAN+rVV10", "program": "dft", "energy_above_hull_meV_per_atom": 0, "magnetic_order": "antiferromagnetic"}, "notes_on_the_results": {"notes": ["Every transition is moved up by 1.07 eV, which makes the least direct gap 2.78 eV, as in HSE06. That is also its band gap, to within 0.02 eV.", "The transition across r²SCAN+rVV10's least direct gap is forbidden or nearly so: its Kane energy 2|p|²/m is under 0.01 eV. The first transition at that point whose mean Kane energy is 1 eV or more lies 1.82 eV higher.", "Some polarisation reaches 1 per μm at 2.81 eV, and at 2.97 eV all of them do, a spread of 0.16 eV. The first polarisation lies at 8° from a and the last at 49° from a, 55° apart. In between, the strongest absorption falls back to 0.98 per μm, at 2.87 eV.", "Up to 10 eV, the mean ε₂, smoothed by 0.1 eV, has 5 peaks, of which the lowest in energy and the most prominent are 0.65 at 3.2 eV, 3.3 at 4.7 eV, 4.5 at 8.0 eV and 3.1 at 9.7 eV.", "Sunlight (AM1.5G) offers 3.4 mA/cm² above the band gap of 2.77 eV, of which a film 500 nm thick on a mirror, with no reflection at its front, absorbs 2.3. With only the radiative loss of a perfect absorber with that gap, a film's efficiency would be 5.1%.", "The remaining notes are on the crystal's structure and ground state.", "The ground state's band edges weren't searched for again with spin–orbit coupling, so its gap with that may be too wide."]}, "run_times": {"this_property": ["HSE06 single point with band energies (44 atoms, 8 k-points, bands at 4 k-points, spin-polarised): 77 s on 32 vCPUs (AMD EPYC).", "r²SCAN+rVV10 single point with independent-particle optics (44 atoms, 48 k-points, 384 bands, k·p interpolation between the k-points, spin-polarised): 3.2 min on 16 vCPUs (AMD EPYC).", "r²SCAN+rVV10 single point with independent-particle optics (44 atoms, 48 k-points, 1 k-point for the optics, 96 empty bands, spin-polarised): 2.6 min on 16 vCPUs (AMD EPYC).", "Together these used 2.2 vCPU-hours."]}}